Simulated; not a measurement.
{"formula": "MnZn6Ga2", "space_group": "C2/m", "property": "plasma frequency and Fermi velocity", "method": {"name": "r²SCAN", "program": "The DFT code and BoltzTraP2 26.3.1", "known_error": "In our tests on 28 metals, its plasma frequencies missed the measured ones by 13% in the median and were mostly too high, most of all in the magnets Fe and FeSn, at 1.7 and 2.6 times the measured."}, "notes": ["BoltzTraP2 interpolated the bands from 9452 irreducible k-points. The sums over the Fermi surface are at 300 K, without spin–orbit coupling, averaged over magnetic domains. The plasma frequency is Drude's, unscreened. All electrons are taken to have one mean free path λ, which isn't calculated. Correlations that make electrons heavier are left out.", "These are the figures of the magnetic order that is given, and can change much with that order.", "The remaining notes are on the crystal's structure and ground state.", "r²SCAN can give a metal moments that are too large, or that the real one lacks, and can choose the wrong order."], "caution": "The crystal's structure or ground state is in some doubt; see the notes after the results.", "structure": {"cell": {"a": 11.661, "b": 3.86, "c": 6.128, "beta": 107.87}, "sites": [["Mn", "2a", 0, 0, 0], ["Zn", "4i", 0.1133, 0, 0.6649], ["Zn", "4i", 0.2242, 0, 0.3351], ["Zn", "4i", 0.3289, 0, -0.0047], ["Ga", "4i", 0.4459, 0, 0.6746]], "relaxed_in": "r²SCAN", "starting_structure": "a calculated one from the Alexandria database"}, "values": {"plasma_frequency_eV": 4.93, "rms_fermi_velocity_1e5_m_per_s": 7.19, "resistivity_times_mean_free_path_1e-16_ohm_m2": 15.7, "lowest_plasma_frequency_eV": 4.5, "highest_plasma_frequency_eV": 5.28, "resistivity_times_mean_free_path_along_best_axis_1e-16_ohm_m2": 13.8, "resistivity_times_mean_free_path_along_worst_axis_1e-16_ohm_m2": 18.0}, "ground_state": {"method": "r²SCAN", "program": "dft", "energy_above_hull_meV_per_atom": 58, "magnetic_order": "antiferromagnetic"}, "notes_on_the_results": {"notes": ["The plasma frequency is 5.28 eV along b, 4.96 at 4° from c and 4.50 at 4° from the normal to the bc plane, with a root mean square of 4.93. On their own k-mesh, these sums have 0.26 states per eV and atom at the Fermi level.", "The resistivity times λ is 13.8 × 10⁻¹⁶ Ω m² along b, 15.8 at 4° from c and 18.0 at 4° from the normal to the bc plane, with a harmonic mean of 15.7.", "The remaining notes are on the crystal's structure and ground state.", "In its magnetic order, a distortion strains the crystal by up to 0.7%, which is averaged out in the structure that is given."]}, "run_times": {"this_property": ["r²SCAN single point with band energies, 25 runs (18 atoms, 336 k-points, spin-polarised): from 73 s (bands at 141 k-points) to 2.5 min (bands at 681 k-points) on 16 vCPUs, summing to 48 min.", "BoltzTraP2, band interpolation and Boltzmann transport, 3 runs (18 atoms): from 10 s (12 bands, 141 irreducible k-points) to 17 s (16 bands, 1,126 irreducible k-points) on 4 vCPUs (Intel Xeon), summing to 38 s.", "BoltzTraP2, band interpolation and Boltzmann transport, 2 runs (18 atoms, 16 bands): 48 s (3,403 irreducible k-points) and 4.2 min (9,452 irreducible k-points) on 32 vCPUs (AMD EPYC).", "Together these used 16 vCPU-hours."]}}